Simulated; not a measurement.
{"material": "amorphous SiO₂/largely crystalline HfO₂ with an oxide layer of 75% Ba and 25% Ta", "family": "dipole layers between amorphous silica and largely crystalline hafnia", "design": {"dopant": "Ta", "codopant": "Ba", "share": 75}, "added_cations_1e14_per_cm2": {"Ba": 5.44, "Ta": 1.81}, "method": "Learned potentials made this structure. NEP89 quenched the two films, and PET-MAD relaxed them, and then, with every mass set to 25 u, melted the middle of the stack at 5000 K, held it at 3200 K for 4.5 ps, cooled it to 1400 K in 9 ps and then to 100 K, and relaxed it. r²SCAN at 500 eV (PAW, Γ point, dipole correction) then relaxed it for up to 12 steps, towards 0.12 eV/Å. Atoms tagged 0 stayed where the potentials put them, and those tagged 2 moved as one body. The undoped stacks' and crystalline oxides' values were calculated beforehand in the DFT code, with the same PAW files. A threshold shift is the vacuum step of a blank, which is the same stack with a layer of HfO₂, less this stack's.", "check_against_measurements": "This method missed its check: for six elements, differences between mean shifts were 0.32 V off, where 0.25 was allowed and predicting no change gives 0.44. That supports a large change's direction, and not its size. The other quantities are unchecked. No measured shift was compared for Ba.", "limits": "There is no silicon channel, gate metal or fixed charge, and the layer was put at the interface by hand. The potentials have no explicit long-range electrostatics. PET-MAD's energies favour large dipoles more than r²SCAN's do, so it probably exaggerates differences between layers. The slab's free faces can set its gap. The melt's height is fixed by an assumed volume for each oxide, which the added thickness mostly repeats.", "note": "This is one small glass. Its step scatters from glass to glass by 0.6 to 1.2 V, depending on the layer, so only the mean of many is a prediction. A state's shares are as the DFT code divides it among the atoms, and another division would give other shares.", "zero_of_the_shifts": "The blank only adds HfO₂ to HfO₂, which should shift nothing, yet its vacuum step lies 0.26 ± 0.05 V from that of the stack with no layer, for an unknown cause. So the zero of these shifts is unsure by about that much, and those from the blank were mostly more negative than the measured ones.", "threshold_shift_of_all_cells_V": {"mean": -1.09, "standard_error": 0.079, "cells": 127, "mean_from_the_stack_with_no_layer": -0.825}, "r2SCAN": {"vacuum_step_hafnia_less_silica_eV": 1.758, "slab_gap_eV": 3.272, "highest_filled_state_shares": {"Si": 0.0, "O": 0.95, "Hf": 0.04, "Ba": 0.0, "Ta": 0.0}, "lowest_empty_state_shares": {"Si": 0.25, "O": 0.68, "Hf": 0.0, "Ba": 0.07, "Ta": 0.0}, "threshold_shift_V": -2.154, "largest_force_left_eV_per_angstrom": 0.087, "dopants": {"Ba": {"effective_coordination_number": 5.63, "oxygen_bond_angstrom": 2.717, "share_of_its_oxygens_on_Si": 0.68, "share_of_its_oxygens_on_Hf": 0.32}, "Ta": {"effective_coordination_number": 4.96, "oxygen_bond_angstrom": 1.946, "share_of_its_oxygens_on_Si": 0.1, "share_of_its_oxygens_on_Hf": 0.6}}, "Si_O_Si_bridges": 42, "oxygens_on_one_Si": 12, "O_O_bonds": 0}, "structure_from_the_learned_potentials": {"cell_angstrom": [10.5, 10.5, 31.0], "elements": "Si O O Si Si Si Si O O Si Si O Si O O O O O O Si O O Si O O O O Si O Si O Si O O O O O O Si O O O Si O Si O Si Si O Si O Si Si O O Si O O O O O O O Si O Si O O O O O O O O O O Hf O O O O O O Hf Hf O Hf Hf Hf Hf O Hf O O Hf Hf Hf O O O O O O Hf Hf O O O O O O O Hf O O Hf O O O O O Hf O Hf O O O O O O O Hf O Hf O Hf Hf O O O Hf O Hf Hf O O Ba O Ta O Ta Ba O O O Ba O Ba O O Ba Ba O", "tags": "1110011111001010100011011001101010001010101110000111001010011011011101011112112112111111121112112111212211211121221112212111221212211211211122111111111111111111111", "positions_angstrom": [[6.936, 2.809, 16.279], [3.703, 3.479, 10.951], [7.21, 9.067, 11.564], [3.596, 3.694, 6.769], [5.059, 10.08, 8.589], [6.4, 6.015, 13.388], [8.641, 4.068, 12.271], [1.05, 9.593, 14.46], [7.442, 1.753, 15.121], [10.092, 9.736, 14.988], [6.963, 6.134, 8.356], [6.933, 4.547, 8.647], [1.304, 0.871, 10.648], [4.485, 0.013, 5.378], [4.928, 5.208, 13.612], [4.47, 0.942, 7.892], [8.838, 2.653, 13.014], [0.477, 1.61, 8.036], [4.698, 9.013, 7.441], [1.615, 8.083, 7.228], [5.686, 2.946, 12.765], [10.269, 5.896, 9.489], [4.222, 6.594, 6.722], [7.684, 4.959, 13.261], [0.904, 1.952, 11.691], [10.227, 4.294, 7.378], [6.672, 10.283, 8.755], [3.761, 9.994, 11.422], [5.822, 1.991, 17.072], [5.058, 1.201, 6.375], [6.604, 7.018, 14.581], [3.952, 9.093, 5.977], [10.491, 0.173, 9.915], [4.401, 7.62, 5.441], [2.312, 8.982, 6.018], [0.42, 6.954, 7.155], [10.055, 4.846, 12.08], [8.428, 6.353, 7.654], [2.932, 3.123, 9.517], [5.656, 6.439, 7.464], [9.792, 10.42, 16.458], [4.059, 3.789, 8.316], [4.938, 2.438, 11.426], [2.56, 1.544, 9.65], [7.232, 3.252, 9.565], [4.502, 2.638, 5.925], [7.608, 0.792, 7.856], [0.862, 3.185, 7.853], [8.03, 2.126, 8.728], [7.421, 7.599, 11.092], [2.166, 10.107, 11.25], [10.327, 6.194, 11.098], [9.959, 5.845, 7.894], [2.048, 3.235, 6.752], [1.269, 6.733, 11.543], [10.395, 0.1, 8.289], [6.877, 7.169, 9.586], [1.39, 3.783, 9.279], [3.802, 5.15, 6.12], [4.364, 9.545, 9.94], [4.448, 0.939, 11.803], [8.996, 0.065, 7.427], [9.348, 8.287, 15.327], [5.161, 3.666, 14.145], [0.916, 9.347, 8.028], [8.878, 1.751, 14.354], [5.934, 2.474, 10.167], [8.941, 7.048, 11.357], [6.688, 1.162, 6.54], [8.05, 3.828, 10.811], [2.917, 7.122, 7.636], [6.276, 6.628, 11.893], [1.455, 0.972, 21.374], [0.622, 9.065, 20.657], [8.902, 10.461, 21.192], [6.816, 0.364, 25.622], [6.405, 5.346, 20.692], [9.145, 1.501, 18.55], [8.746, 6.14, 23.982], [0.418, 6.109, 17.916], [0.614, 3.571, 17.873], [10.01, 4.1, 23.24], [5.734, 4.165, 18.982], [7.845, 2.993, 19.404], [1.162, 7.52, 19.34], [4.288, 5.041, 21.004], [2.682, 0.22, 19.954], [4.579, 8.174, 20.65], [0.265, 2.464, 22.222], [5.343, 5.94, 24.491], [9.166, 7.688, 21.926], [5.6, 2.543, 22.696], [5.657, 6.886, 19.608], [3.656, 9.532, 24.45], [6.939, 10.28, 20.896], [10.373, 6.098, 22.692], [7.682, 7.718, 23.275], [9.651, 2.951, 20.556], [1.248, 5.087, 15.335], [5.297, 9.754, 19.554], [6.728, 4.942, 25.465], [3.483, 3.914, 17.276], [0.448, 7.641, 23.746], [5.576, 9.983, 24.431], [9.861, 10.253, 19.438], [6.403, 8.54, 21.705], [7.49, 2.807, 23.532], [6.415, 6.063, 22.654], [6.775, 3.367, 21.185], [3.748, 10.222, 21.615], [2.068, 2.604, 23.366], [6.665, 1.318, 19.565], [2.82, 0.675, 23.194], [6.141, 8.011, 24.602], [7.926, 9.561, 18.854], [6.035, 0.075, 17.907], [2.893, 8.603, 19.438], [6.461, 0.396, 22.814], [4.702, 4.227, 23.468], [8.011, 6.917, 17.347], [3.589, 6.672, 24.993], [2.966, 4.221, 22.404], [4.054, 2.548, 21.366], [0.181, 1.728, 17.17], [8.624, 9.398, 23.893], [9.968, 0.932, 23.337], [1.534, 3.734, 20.941], [8.98, 2.528, 25.571], [7.958, 3.514, 17.269], [1.916, 5.766, 22.959], [4.536, 1.418, 24.018], [0.166, 4.528, 19.618], [9.149, 0.193, 13.981], [8.258, 1.056, 24.452], [0.374, 6.253, 20.669], [10.249, 9.406, 22.628], [8.382, 4.183, 24.666], [6.958, 9.447, 16.498], [8.352, 4.983, 19.764], [2.414, 5.349, 19.099], [2.539, 7.799, 23.749], [1.534, 9.73, 23.498], [3.66, 1.834, 16.724], [3.848, 3.766, 19.479], [10.215, 8.553, 18.299], [6.24, 3.973, 15.352], [9.223, 5.392, 15.721], [2.994, 6.73, 16.618], [2.019, 5.244, 17.069], [3.492, 1.753, 18.834], [8.563, 8.604, 17.157], [2.239, 7.561, 14.135], [4.016, 2.754, 14.76], [4.341, 10.463, 16.868], [1.082, 0.512, 18.632], [1.552, 2.955, 13.744], [4.075, 8.805, 12.437], [6.411, 9.592, 13.831], [9.92, 2.484, 15.33], [3.625, 7.533, 22.2], [5.514, 6.262, 17.106], [3.699, 6.785, 10.601], [1.859, 1.61, 16.078]]}, "structure_after_r2SCAN": {"cell_angstrom": [10.5, 10.5, 31.0], "elements": "Si O O Si Si Si Si O O Si Si O Si O O O O O O Si O O Si O O O O Si O Si O Si O O O O O O Si O O O Si O Si O Si Si O Si O Si Si O O Si O O O O O O O Si O Si O O O O O O O O O O Hf O O O O O O Hf Hf O Hf Hf Hf Hf O Hf O O Hf Hf Hf O O O O O O Hf Hf O O O O O O O Hf O O Hf O O O O O Hf O Hf O O O O O O O Hf O Hf O Hf Hf O O O Hf O Hf Hf O O Ba O Ta O Ta Ba O O O Ba O Ba O O Ba Ba O", "tags": "1110011111001010100011011001101010001010101110000111001010011011011101011112112112111111121112112111212211211121221112212111221212211211211122111111111111111111111", "positions_angstrom": [[6.786, 3.169, 16.263], [3.698, 3.514, 10.936], [7.262, 9.194, 11.472], [3.596, 3.694, 6.769], [5.059, 10.08, 8.589], [6.372, 6.162, 13.352], [8.604, 4.199, 12.254], [0.965, 9.894, 14.596], [7.323, 2.059, 15.167], [10.003, 10.076, 15.11], [6.963, 6.134, 8.356], [6.933, 4.547, 8.647], [1.306, 0.904, 10.671], [4.485, 0.013, 5.378], [4.863, 5.397, 13.428], [4.47, 0.942, 7.892], [8.742, 2.778, 12.974], [0.477, 1.61, 8.036], [4.698, 9.013, 7.441], [1.615, 8.083, 7.228], [5.589, 3.052, 12.809], [10.274, 5.904, 9.481], [4.222, 6.594, 6.722], [7.644, 5.106, 13.21], [0.934, 2.016, 11.689], [10.227, 4.294, 7.378], [6.672, 10.283, 8.755], [3.773, 10.041, 11.432], [5.645, 2.388, 17.05], [5.058, 1.201, 6.375], [6.577, 7.158, 14.55], [3.952, 9.093, 5.977], [10.508, 0.186, 9.915], [4.401, 7.62, 5.441], [2.312, 8.982, 6.018], [0.42, 6.954, 7.155], [10.034, 4.951, 12.075], [8.428, 6.353, 7.654], [2.925, 3.128, 9.522], [5.656, 6.439, 7.464], [9.66, 10.828, 16.531], [4.059, 3.789, 8.316], [4.926, 2.495, 11.455], [2.562, 1.55, 9.642], [7.248, 3.266, 9.578], [4.502, 2.638, 5.925], [7.608, 0.792, 7.856], [0.862, 3.185, 7.853], [8.03, 2.126, 8.728], [7.45, 7.713, 11.038], [2.172, 10.145, 11.282], [10.334, 6.268, 11.078], [9.959, 5.845, 7.894], [2.048, 3.235, 6.752], [1.278, 6.799, 11.51], [10.395, 0.1, 8.289], [6.89, 7.204, 9.554], [1.39, 3.783, 9.279], [3.802, 5.15, 6.12], [4.358, 9.574, 9.943], [4.463, 0.985, 11.797], [8.996, 0.065, 7.427], [9.186, 8.664, 15.406], [5.015, 3.893, 14.108], [0.916, 9.347, 8.028], [8.758, 2.036, 14.407], [5.961, 2.515, 10.222], [8.965, 7.151, 11.299], [6.688, 1.162, 6.54], [8.074, 3.927, 10.771], [2.917, 7.122, 7.636], [6.302, 6.794, 11.861], [1.339, 1.573, 21.451], [0.589, 9.696, 20.659], [8.747, 11.013, 21.214], [6.714, 0.991, 25.665], [6.327, 5.866, 20.733], [8.968, 1.979, 18.553], [8.644, 6.768, 24.024], [0.367, 6.643, 17.879], [0.416, 4.079, 17.873], [9.908, 4.727, 23.283], [5.619, 4.642, 19.019], [7.718, 3.484, 19.42], [1.036, 8.024, 19.362], [4.18, 5.625, 21.008], [2.449, 0.651, 20.053], [4.511, 8.637, 20.687], [0.158, 3.083, 22.275], [5.242, 6.568, 24.534], [9.087, 8.315, 21.964], [5.495, 3.172, 22.774], [5.628, 7.396, 19.623], [3.554, 10.159, 24.492], [6.766, 10.875, 20.969], [10.27, 6.722, 22.742], [7.58, 8.346, 23.318], [9.554, 3.456, 20.563], [1.146, 5.453, 15.337], [5.179, 10.243, 19.634], [6.626, 5.569, 25.508], [3.366, 4.349, 17.313], [0.346, 8.268, 23.788], [5.474, 10.61, 24.474], [9.674, 10.75, 19.458], [6.299, 9.12, 21.758], [7.388, 3.434, 23.575], [6.358, 6.636, 22.651], [6.676, 3.871, 21.202], [3.618, 10.803, 21.653], [1.966, 3.231, 23.409], [6.515, 1.822, 19.54], [2.718, 1.302, 23.237], [6.04, 8.638, 24.644], [7.76, 10.039, 18.866], [5.89, 0.497, 17.96], [2.794, 9.026, 19.521], [6.359, 1.023, 22.857], [4.6, 4.854, 23.511], [7.886, 7.308, 17.418], [3.487, 7.299, 25.036], [2.856, 4.845, 22.46], [3.951, 3.158, 21.441], [0.026, 2.208, 17.217], [8.522, 10.025, 23.936], [9.866, 1.559, 23.38], [1.41, 4.338, 21.01], [8.879, 3.155, 25.614], [7.772, 3.94, 17.239], [1.815, 6.394, 23.002], [4.434, 2.045, 24.061], [0.046, 5.041, 19.645], [9.072, 0.484, 14.051], [8.156, 1.683, 24.495], [0.234, 6.796, 20.678], [10.151, 10.037, 22.681], [8.28, 4.81, 24.709], [6.756, 9.79, 16.539], [8.257, 5.472, 19.744], [2.288, 5.798, 19.095], [2.437, 8.426, 23.792], [1.433, 10.358, 23.54], [3.48, 2.242, 16.852], [3.737, 4.247, 19.551], [10.034, 9.003, 18.395], [6.099, 4.281, 15.273], [9.122, 5.793, 15.793], [2.957, 7.113, 16.528], [1.93, 5.688, 17.068], [3.273, 2.246, 18.936], [8.388, 9.01, 17.242], [2.112, 7.854, 14.125], [3.83, 3.087, 14.769], [4.124, 10.879, 17.054], [0.896, 1.014, 18.657], [1.401, 3.23, 13.766], [4.101, 8.867, 12.457], [6.515, 9.709, 13.819], [9.771, 2.87, 15.325], [3.634, 8.109, 22.326], [5.435, 6.575, 17.161], [3.762, 6.8, 10.738], [1.699, 2.04, 16.13]]}, "run_times": ["melt and quench of 2 cells with the learned potential PET-MAD, 64 runs (163 atoms): 2,052 to 5,131 s each on 4 vCPUs (AMD EPYC, Intel Xeon).", "r²SCAN relaxation, 128 runs (163 atoms): 124 to 1,197 s each on 16 vCPUs (AMD EPYC, Intel Xeon).", "HSE06 single point, 4 runs (163 atoms): 412 to 1,347 s each on 16 vCPUs (AMD EPYC, Intel Xeon)."]}